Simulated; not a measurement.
{"material": "amorphous Ta₅₁Al₂₆Ge₂₃ oxide", "family": "optical oxide films and glasses", "design": {"base": "Ta", "second": "Al", "second_percent": 26, "third": "Ge", "third_percent": 23, "fourth": null, "fourth_percent": 0}, "nominal_atomic_percent": {"Al": 8.32, "Ge": 7.36, "O": 68.0, "Ta": 16.32}, "method": "One cell of this glass, which learned potentials quenched from the melt and DFT then relaxed. One cell's values scatter about the glass's. Springs kept the hot anions from pairing. So fast a quench leaves more disorder than a real glass has, and the composition may really crystallise or unmix. VASP then calculated the cells in r²SCAN+rVV10 at one k-point, without spin. A cell counts as relaxed if no force is over 0.15 eV/Å. A learned potential proposes how the ions follow a strain or a field, and directions in which it slides are pinned. That can leave one cell's modulus a fifth too high. The moduli are Voigt's averages, an upper bound. Neighbours are counted within 1.32 times the cation's usual distance to its three nearest anions, and their means are over the cations. The mean bond length averages each kind of bond's median. The formation energy is from the elements' crystals and molecules, whose runs had their own cutoff and k-meshes, with no correction. The electrons' responses are plain r²SCAN's. The spectrum is of independent electrons on a finer mesh, with the empty bands raised by HSE06's shift. Tauc's line is fitted where α is 30,000 to 200,000 per cm, and no gap is given where it ends well below the cells' lowest transitions. The index is at 633 nm, from ε∞ in a finite field, with that spectrum's dispersion.", "check_against_measurements": {"summary": "Against measurements on dense films and bulk glasses of oxides and oxynitrides, this method's mean error, and its root-mean-square error in a change, were: density 1% low and 5% (45 cases); Young's modulus 18% low and 21% (29 cases); index 1% high and 3% (34 cases); dielectric constant κ 3% low and 37% (76 cases); Tauc gap 13% low and 23% (31 cases, and 1 with no value). Over amorphous materials of all sorts, they were 1% high and 2% for 50 bond lengths, and 1% high and 13% for 53 coordination numbers. No formation energy or thermal conductivity was compared.", "properties": {"density": {"bar": "met", "least_change_taken_as_resolved": "12%"}, "Young's modulus": {"bar": "missed, with an error in a change of 21% (23% among films), against a bar of 11% and 64% for predicting no change", "least_change_taken_as_resolved": "26%"}, "refractive index": {"bar": "missed, with an error in a change of 4.1% among films, against a bar of 3.5% and 19% for predicting no change", "least_change_taken_as_resolved": "7%"}, "dielectric constant κ": {"bar": "missed, with an error in a change of 37% (45% among films), against a bar of 15% and 90% for predicting no change", "least_change_taken_as_resolved": "57%"}, "Tauc gap": {"bar": "missed, with an error in a change of 23%, against a bar of 9% and 39% for predicting no change", "least_change_taken_as_resolved": "26%"}, "mean bond length": {"bar": "missed, with an error in a change of 2.7% among films, against a bar of 2% and 22% for predicting no change", "least_change_taken_as_resolved": "4%"}, "mean coordination number": {"bar": "missed, with an error in a change of 13% (15% among films), against a bar of 10% and 69% for predicting no change", "least_change_taken_as_resolved": "17%"}}}, "atoms_in_the_cell": {"Al": 8, "Ge": 7, "O": 66, "Ta": 16}, "density_g_per_cm3": 5.798, "youngs_modulus_gpa": 83.732, "mean_coordination": 4.839, "mean_bond_length_angstrom": 1.861, "formation_energy_ev_per_atom": -2.762, "static_dielectric_constant": 10.26, "refractive_index": 1.876, "tauc_gap_ev": 5.135, "bulk_modulus_gpa": 63.77, "shear_modulus_gpa": 32.678, "electronic_dielectric_constant": 3.41, "hse06_gap_between_levels_at_gamma_ev": 5.095, "failures": [], "structure_from_the_learned_potential": {"cubic_cell_side_angstrom": 11.065, "positions_angstrom": {"Al": [[10.894, 9.76, 8.91], [0.195, 6.869, 7.658], [5.598, 10.236, 3.572], [8.819, 10.48, 3.73], [6.744, 8.234, 2.446], [2.526, 8.915, 8.061], [10.494, 4.202, 8.131], [4.163, 8.662, 0.826]], "Ge": [[4.764, 2.952, 7.447], [1.78, 10.884, 5.499], [9.07, 6.406, 1.241], [3.706, 2.697, 1.779], [1.1, 4.317, 3.943], [3.438, 2.383, 4.903], [8.914, 7.072, 9.178]], "O": [[9.66, 10.035, 2.034], [6.502, 9.466, 6.855], [1.56, 9.747, 9.33], [8.359, 8.671, 9.882], [5.563, 1.359, 7.646], [6.445, 6.606, 6.027], [7.228, 2.875, 1.881], [3.002, 1.009, 5.889], [10.041, 2.95, 0.857], [4.664, 1.944, 0.521], [4.215, 8.634, 7.779], [8.091, 1.342, 7.533], [9.017, 1.174, 3.169], [0.935, 5.198, 7.379], [1.874, 7.277, 8.208], [0.892, 5.275, 0.498], [6.184, 6.621, 2.58], [0.228, 0.678, 5.332], [3.624, 1.796, 3.276], [3.264, 10.117, 0.356], [5.296, 7.904, 10.728], [7.042, 2.013, 10.18], [0.047, 3.169, 3.186], [5.798, 3.885, 8.535], [7.317, 9.517, 3.536], [7.191, 6.588, 8.85], [11.014, 7.686, 6.155], [0.896, 8.728, 1.108], [8.767, 3.813, 4.316], [4.562, 4.174, 2.103], [8.346, 5.004, 1.957], [9.447, 6.231, 10.644], [1.779, 9.727, 6.739], [8.484, 0.102, 5.474], [0.533, 3.68, 9.408], [3.088, 7.287, 1.116], [10.444, 10.334, 10.543], [8.123, 7.97, 1.332], [4.835, 3.079, 5.692], [1.113, 7.769, 3.436], [6.347, 4.528, 4.075], [6.192, 5.198, 0.182], [10.167, 9.256, 4.18], [10.424, 6.739, 2.254], [1.947, 10.19, 3.923], [0.942, 0.124, 1.815], [7.491, 10.89, 0.394], [10.435, 11.048, 7.865], [10.4, 8.113, 8.666], [10.346, 2.854, 6.94], [1.339, 1.394, 10.608], [3.204, 3.654, 7.779], [9.742, 5.908, 8.008], [0.101, 5.453, 4.761], [3.983, 5.885, 9.14], [2.037, 5.355, 2.895], [8.722, 6.581, 4.673], [2.143, 3.102, 1.286], [9.0, 3.686, 9.11], [2.191, 3.591, 5.065], [4.854, 8.916, 4.732], [7.624, 3.995, 6.772], [5.24, 9.101, 2.135], [5.748, 0.327, 4.974], [3.757, 6.415, 6.318], [5.901, 0.495, 2.401]], "Ta": [[2.818, 5.553, 7.652], [9.256, 2.942, 2.742], [5.657, 6.318, 9.894], [7.58, 5.119, 5.326], [9.919, 1.112, 6.546], [10.508, 7.201, 4.495], [8.837, 9.681, 0.329], [1.506, 10.695, 0.079], [6.704, 0.186, 6.495], [0.65, 3.279, 0.107], [5.166, 7.985, 6.265], [1.438, 6.659, 1.667], [0.513, 9.59, 2.795], [6.449, 1.435, 0.926], [6.307, 4.836, 2.177], [7.496, 2.877, 8.584]]}}, "structure_relaxed_by_dft": {"cubic_cell_side_angstrom": 11.022, "positions_angstrom": {"Al": [[10.844, 9.704, 8.875], [0.175, 6.83, 7.603], [5.545, 10.202, 3.581], [8.782, 10.448, 3.692], [6.713, 8.212, 2.436], [2.528, 8.857, 8.03], [10.469, 4.178, 8.068], [4.173, 8.618, 0.789]], "Ge": [[4.764, 2.989, 7.471], [1.812, 10.82, 5.457], [9.03, 6.376, 1.226], [3.661, 2.664, 1.79], [1.108, 4.316, 3.939], [3.438, 2.384, 4.927], [8.849, 7.033, 9.112]], "O": [[9.626, 10.017, 2.003], [6.501, 9.429, 6.844], [1.555, 9.697, 9.272], [8.311, 8.646, 9.818], [5.621, 1.424, 7.665], [6.454, 6.585, 6.021], [7.177, 2.876, 1.923], [3.005, 1.0, 5.908], [9.967, 2.929, 0.825], [4.61, 1.923, 0.505], [4.226, 8.567, 7.807], [8.112, 1.317, 7.53], [8.966, 1.165, 3.132], [0.901, 5.168, 7.294], [1.849, 7.229, 8.165], [0.849, 5.258, 0.52], [6.155, 6.605, 2.579], [0.257, 0.648, 5.251], [3.556, 1.775, 3.296], [3.278, 10.074, 0.313], [5.295, 7.801, 10.68], [7.038, 2.043, 10.19], [0.053, 3.183, 3.147], [5.777, 3.94, 8.592], [7.277, 9.495, 3.521], [7.128, 6.56, 8.779], [10.929, 7.696, 6.134], [0.9, 8.713, 1.074], [8.749, 3.786, 4.325], [4.531, 4.131, 2.13], [8.323, 4.975, 1.975], [9.361, 6.171, 10.577], [1.826, 9.627, 6.662], [8.457, 0.115, 5.435], [0.579, 3.716, 9.35], [3.087, 7.264, 1.095], [10.403, 10.31, 10.489], [8.091, 7.944, 1.321], [4.837, 3.094, 5.705], [1.113, 7.755, 3.42], [6.312, 4.517, 4.101], [6.185, 5.15, 0.206], [10.133, 9.251, 4.15], [10.388, 6.745, 2.229], [2.009, 10.146, 3.869], [0.95, 0.161, 1.785], [7.406, 10.836, 0.4], [10.443, 10.98, 7.798], [10.365, 8.05, 8.654], [10.339, 2.839, 6.88], [1.338, 1.411, 10.527], [3.17, 3.602, 7.787], [9.667, 5.868, 7.926], [0.084, 5.451, 4.735], [3.874, 5.824, 9.166], [2.068, 5.345, 2.899], [8.665, 6.571, 4.598], [2.101, 3.091, 1.294], [9.003, 3.659, 9.067], [2.183, 3.595, 5.086], [4.819, 8.892, 4.745], [7.541, 3.941, 6.769], [5.209, 9.072, 2.125], [5.71, 0.343, 4.986], [3.777, 6.37, 6.324], [5.841, 0.517, 2.428]], "Ta": [[2.782, 5.512, 7.623], [9.218, 2.94, 2.716], [5.609, 6.201, 9.829], [7.574, 5.087, 5.317], [9.912, 1.096, 6.488], [10.453, 7.202, 4.464], [8.784, 9.654, 0.31], [1.518, 10.666, 0.046], [6.706, 0.196, 6.485], [0.631, 3.283, 0.093], [5.168, 7.952, 6.27], [1.445, 6.645, 1.67], [0.53, 9.587, 2.765], [6.4, 1.439, 0.944], [6.273, 4.813, 2.189], [7.48, 2.867, 8.559]]}}, "run_times": ["melt and quench on the learned potential PET-MAD-S 1.6 (with VASP's single points, to correct its pressure), 6 runs (97 to 103 atoms): 4,322 to 6,816 s each on 4 vCPUs (Intel Xeon).", "r²SCAN+rVV10 relaxation in VASP, 6 runs (97 to 103 atoms): 423 to 4,990 s each on 16 vCPUs (AMD EPYC, Intel Xeon).", "r²SCAN response to a field in VASP, 4 runs (97 to 103 atoms): 1,376 to 2,833 s each on 16 vCPUs (AMD EPYC, Intel Xeon).", "r²SCAN+rVV10 force constants in VASP, 4 runs (97 to 103 atoms): 832 to 1,001 s each on 16 vCPUs (AMD EPYC, Intel Xeon).", "r²SCAN+rVV10 elastic constants in VASP, 6 runs (97 to 103 atoms): 1,670 to 2,721 s each on 16 vCPUs (AMD EPYC, Intel Xeon).", "HSE06 levels in VASP, 4 runs (97 to 103 atoms): 257 to 318 s each on 16 vCPUs (AMD EPYC).", "r²SCAN optical spectrum in VASP, 4 runs (97 to 103 atoms): 565 to 898 s each on 16 vCPUs (AMD EPYC, Intel Xeon)."]}